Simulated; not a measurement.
{"formula": "Ba6ZrO8", "space_group": "Fm-3m", "property": "phonon spectrum", "method": {"name": "harmonic phonons by finite displacements in r²SCAN", "program": "The DFT code for the forces and phonopy 4.13 for the interpolation, with our own scripts for the force constants and sums", "known_error": "In our tests of r²SCAN on insulators without moments, the highest optical frequency at Γ, without any longitudinal shift, was typically 1.3% from the measured one (91 crystals) and the entropy at 298 K 1.2% (62), with nine in ten within about 6 and 4%, but one soft polar mode was 30% too low."}, "notes": ["The force constants are from frozen waves at 3 distinct wavevectors, on a superlattice that is at least 15 Å across.", "The LO–TO splitting is from Born charges and ε∞ found by perturbation theory with r²SCAN.", "The sums over the modes are given whether or not the crystal survives to each temperature, and leave out anharmonicity and thermal expansion.", "An instability between the calculated wavevectors could be missed, as could a weak one to a uniform strain.", "The Debye temperature is that of a Debye spectrum with the same mean frequency, and can lie far from the usual one, which rests on the sound waves.", "The dispersion's lines are in the reciprocal axes of the conventional cell, and run from Γ up to the wave that doubles the primitive cell. A point with * is interpolated, which is least sure for the lowest branches, and can make a real mode imaginary. At ζ = 0 the longitudinal modes have their shift for that direction.", "The remaining notes are on the crystal's structure and ground state.", "The gap in r²SCAN is typically 20 to 30% too narrow, by our tests."], "values": {"has_imaginary_modes": false, "highest_frequency_cm-1": 544, "optical_frequencies_at_gamma_cm-1": [26, 26, 26, 79, 79, 79, 83, 83, 99, 99, 99, 112, 112, 112, 143, 143, 143, 178, 182, 182, 182, 211, 211, 211, 231, 231, 231, 284, 284, 284, 288, 288, 288, 337, 337, 337, 361, 361, 425, 425, 425, 544], "frequencies_at_zone_boundary_cm-1": {"X": [34, 46, 46, 68, 68, 83, 83, 83, 84, 84, 92, 103, 107, 117, 117, 124, 145, 150, 150, 155, 169, 176, 176, 197, 197, 211, 223, 245, 245, 271, 271, 294, 304, 304, 319, 337, 337, 341, 346, 398, 400, 405, 405, 428, 542], "L": [38, 41, 41, 57, 57, 74, 82, 82, 87, 100, 100, 105, 105, 108, 108, 127, 146, 152, 152, 154, 156, 203, 203, 203, 232, 232, 238, 249, 249, 251, 258, 258, 271, 328, 328, 341, 341, 347, 358, 358, 382, 382, 423, 468, 543]}, "dispersion_cm-1": {"(ζ, 0, 0)": {"ζ = 0": [0, 0, 0, 26, 26, 26, 79, 79, 79, 83, 83, 99, 99, 99, 112, 112, 112, 143, 143, 167, 178, 182, 182, 211, 211, 211, 231, 231, 231, 237, 284, 284, 288, 288, 288, 336, 337, 337, 361, 361, 425, 425, 425, 472, 544], "ζ = 1/2*": [32, 36, 36, 46, 46, 70, 81, 81, 83, 85, 94, 98, 98, 112, 112, 114, 130, 147, 147, 166, 183, 191, 191, 199, 199, 228, 234, 234, 253, 257, 274, 276, 276, 295, 295, 337, 340, 340, 356, 370, 412, 417, 417, 459, 543], "ζ = 1": [34, 46, 46, 68, 68, 83, 83, 83, 84, 84, 92, 103, 107, 117, 117, 124, 145, 150, 150, 155, 169, 176, 176, 197, 197, 211, 223, 245, 245, 271, 271, 294, 304, 304, 319, 337, 337, 341, 346, 398, 400, 405, 405, 428, 542]}, "(ζ, ζ, 0)": {"ζ = 0": [0, 0, 0, 26, 26, 26, 79, 79, 79, 83, 83, 99, 99, 99, 112, 112, 112, 143, 143, 167, 178, 182, 182, 211, 211, 211, 231, 231, 231, 237, 284, 284, 288, 288, 288, 336, 337, 337, 361, 361, 425, 425, 425, 472, 544], "ζ = 1/2*": [37, 45, 51, 52, 54, 76, 80, 82, 84, 98, 98, 99, 102, 111, 113, 123, 139, 151, 153, 156, 168, 198, 201, 202, 206, 232, 239, 241, 250, 254, 258, 268, 297, 307, 311, 341, 341, 346, 355, 372, 377, 401, 425, 458, 543], "ζ = 1": [34, 46, 46, 68, 68, 83, 83, 83, 84, 84, 92, 103, 107, 117, 117, 124, 145, 150, 150, 155, 169, 176, 176, 197, 197, 211, 223, 245, 245, 271, 271, 294, 304, 304, 319, 337, 337, 341, 346, 398, 400, 405, 405, 428, 542]}, "(ζ, ζ, ζ)": {"ζ = 0": [0, 0, 0, 26, 26, 26, 79, 79, 79, 83, 83, 99, 99, 99, 112, 112, 112, 143, 143, 167, 178, 182, 182, 211, 211, 211, 231, 231, 231, 237, 284, 284, 288, 288, 288, 336, 337, 337, 361, 361, 425, 425, 425, 472, 544], "ζ = 1/4*": [32, 32, 32, 41, 41, 62, 77, 83, 83, 89, 89, 101, 101, 109, 116, 116, 124, 147, 147, 168, 171, 203, 203, 207, 216, 216, 234, 237, 237, 241, 275, 275, 281, 293, 293, 341, 342, 342, 361, 361, 409, 409, 424, 470, 544], "ζ = 1/2": [38, 41, 41, 57, 57, 74, 82, 82, 87, 100, 100, 105, 105, 108, 108, 127, 146, 152, 152, 154, 156, 203, 203, 203, 232, 232, 238, 249, 249, 251, 258, 258, 271, 328, 328, 341, 341, 347, 358, 358, 382, 382, 423, 468, 543]}}, "density_of_states": {"bin_width_cm-1": 40, "percent_of_modes": [3, 11, 20, 10, 7, 11, 10, 5, 11, 4, 4, 2, 0, 2]}, "mean_frequency_cm-1": 211, "mean_frequency_by_element_cm-1": {"Ba": 96, "Zr": 209, "O": 297}, "debye_temperature_of_the_mean_frequency_K": 404, "widest_gap_cm-1": 70, "branch_groups": [{"branches": 44, "range_cm-1": [0, 472], "kinetic_energy_percent": {"O": 52, "Ba": 41}}, {"branches": 1, "range_cm-1": [542, 544], "kinetic_energy_percent": {"O": 99}}], "zero_point_energy_meV_per_atom": 39.2, "vibrational_free_energy_meV_per_atom": {"50 K": 38, "100 K": 35, "200 K": 17, "298 K": -11, "600 K": -137, "1000 K": -363}, "vibrational_entropy_J_per_K_mol_atoms": {"50 K": 4.1, "100 K": 11.0, "200 K": 22.8, "298 K": 31.3, "600 K": 47.7, "1000 K": 60.2}, "isochoric_heat_capacity_J_per_K_mol_atoms": {"50 K": 6.8, "100 K": 13.5, "200 K": 20.1, "298 K": 22.4, "600 K": 24.2, "1000 K": 24.7}, "isochoric_specific_heat_at_298_K_J_per_g_K": 0.322, "mean_on_site_force_constant_N_per_m": {"Ba": 92, "Zr": 290, "O": 92}, "rms_displacement_along_one_axis_at_298_K_Å": {"Ba": 0.106, "Zr": 0.068, "O": 0.098}, "rms_displacement_along_one_axis_at_0_K_Å": {"Ba": 0.04, "Zr": 0.034, "O": 0.064}}, "structure": {"cell": {"a": 10.775}, "sites": [["Ba", "24d", 0, 0.25, 0.25], ["Zr", "4a", 0, 0, 0], ["O", "8c", 0.25, 0.25, 0.25], ["O", "24e", 0.2005, 0, 0]], "relaxed_in": "r²SCAN", "starting_structure": "a calculated one from the Materials Project"}, "ground_state": {"method": "r²SCAN", "program": "dft", "energy_above_hull_meV_per_atom": 57, "magnetic_order": "none"}, "notes_on_the_results": {"notes": ["The optical frequencies at Γ are without the shift of the longitudinal modes, which takes none above the highest.", "The zone's boundary is listed only where a wave doubles the cell. The softest mode there has 100% of its kinetic energy on Ba, and moves the atoms mostly across the wavevector. Ba moves furthest."]}, "run_times": {"this_property": ["r²SCAN single point, 7 runs (15 atoms, 4×4×4 k-mesh): 12 to 41 s each on 4 vCPUs (AMD EPYC), summing to 3.9 min.", "r²SCAN single point, 11 runs (30 atoms, 32 k-points): 19 to 26 s each on 16 vCPUs (AMD EPYC), summing to 3.9 min.", "r²SCAN DFPT permittivity and Born charges with their ground state (15 atoms, 3×3×3 k-mesh, further k-points of its own for the field's response): 34 s on 4 vCPUs (AMD EPYC).", "phonopy, phonon spectrum and thermal properties from given force constants (15 atoms): 3 s on 4 vCPUs (AMD EPYC).", "phonopy, phonon density of states from given force constants (15 atoms): 2 s on 4 vCPUs (AMD EPYC).", "phonopy, phonon dispersion from given force constants (15 atoms): 2 s on 4 vCPUs (AMD EPYC).", "Together these used 80 vCPU-minutes."]}}